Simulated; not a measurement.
{"formula": "LaAg2GaSn", "space_group": "P4/nmm", "property": "Mössbauer parameters", "of": {"nucleus": "119Sn"}, "method": {"name": "r²SCAN", "program": "dft", "known_error": "In our tests its isomer shifts missed 27 measured ones by 0.12 mm/s on average, and its splittings were typically a quarter off, and too large for tin(II)."}, "notes": ["The parameters are for atoms at rest. Velocities are for the γ ray of 23.87 keV. The splitting has the sign of eQVzz, for the excited level's tabulated quadrupole moment Q of −132 mb (Stone, IAEA, INDC(NDS)-0833, 2021).", "The isomer shift is against CaSnO₃ or SnO₂, from the density at the nucleus by a straight line that is fitted to the measured shifts of 27 sites. How well it ranks similar crystals hasn't been tested.", "Spin–orbit coupling is left out, which can move the gradients at and beside Sn. In our tests it moved some heavy elements' by next to nothing, and Bi's in Bi₂Se₃ by over half."], "structure": {"origin_choice": 2, "cell": {"a": 4.546, "c": 11.064}, "sites": [["La", "2c", 0.25, 0.25, 0.2614], ["Ag", "2a", 0.75, 0.25, 0], ["Ag", "2c", 0.25, 0.25, 0.6147], ["Ga", "2b", 0.75, 0.25, 0.5], ["Sn", "2c", 0.25, 0.25, 0.8556]], "relaxed_in": "r²SCAN", "starting_structure": "a calculated one from the Open Quantum Materials Database"}, "values": {"sites": {"Sn": {"isomer_shift_mm_per_s": 1.82, "quadrupole_splitting_mm_per_s": -0.46, "Vzz_1e21_V_per_m2": 5.51, "asymmetry": 0, "Vzz_axis": "along c (towards a neighbouring Ag)"}}}, "ground_state": {"method": "r²SCAN", "program": "dft", "energy_above_hull_meV_per_atom": 49, "magnetic_order": "none"}, "notes_on_the_results": {"notes": ["By Löwdin's projections, Sn's valence shell holds 1.48 s and 3.26 p electrons, of which the p orbital along the axis of Vzz holds 1.04 electrons, and the two across it 1.11 each on average. These counts move charge from anions to cations, so they compare only between sites with like neighbours, and to about 0.03 electron. In our tests an imbalance of under 0.2 electron followed the gradient poorly. In a few test crystals an s electron was worth about +3.6 mm/s of shift, and a p electron −0.4."]}, "run_times": {"this_property": ["r²SCAN single point with electric field gradients (10 atoms, 1,620 k-points): 24 s on 16 vCPUs (AMD EPYC).", "r²SCAN single point with electric field gradients (10 atoms, 784 k-points): 46 s on 4 vCPUs (AMD EPYC).", "r²SCAN single point (10 atoms, 384 k-points): 39 s on 4 vCPUs (AMD EPYC).", "Together these used 12 vCPU-minutes."]}}